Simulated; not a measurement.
{"formula": "Si3N4", "space_group": "Fd-3m", "property": "the gap, split-off energies, and Rashba and valley splittings of an insulator", "method": {"name": "a study of the band edges with spin–orbit coupling, starting from the crystal as relaxed in r²SCAN", "program": "dft", "settings": {"functional": "r2SCAN"}, "run_in": "r²SCAN with spin–orbit coupling", "as_run": ["The DFT code calculated the crystal again in r²SCAN with spin–orbit coupling, self-consistently and with no atom moved."], "in_general": "The DFT code finds the band edges self-consistently with spin–orbit coupling, on the ground state's structure. A Rashba or other linear coefficient is half the slope at which the spins' branches part, from where time reversal joins them. In r²SCAN, split-off energies lie typically 5% under the measurements in Carrier and Wei (arXiv:cond-mat/0403409). One giant Rashba splitting matches Sakano's photoemission (arXiv:1205.3005). The gaps are too narrow. The DFT code gives the levels and spins. Our own scripts take their differences and slopes, and take the crystal field out of a split-off energy by Hopfield's model."}, "notes": ["The DFT code calculated the crystal again in r²SCAN with spin–orbit coupling, self-consistently and with no atom moved.", "The crystal has an inversion, which with time reversal keeps every level twofold, so no band's spins are split."], "values": {"band_gap_with_spin–orbit_coupling_in_r²SCAN_in_eV": 4.02, "split-off_energy_of_the_valence_edge_in_r²SCAN_in_eV": null, "spin_splitting_at_the_valence_edge_in_r²SCAN_in_meV": 0, "linear_coefficient_of_the_valence_edge's_spin_splitting_in_r²SCAN_in_eV_Å": 0, "share_of_Rashba's_pattern_in_the_valence_edge's_spins_in_r²SCAN_in_%": 0, "share_of_the_valence_edge's_spins_on_one_axis_in_r²SCAN_in_%": null, "overall_share_of_the_valence_edge's_spins_on_one_axis_in_r²SCAN_in_%": null, "split-off_energy_of_the_conduction_edge_in_r²SCAN_in_eV": 0.01, "spin_splitting_at_the_conduction_edge_in_r²SCAN_in_meV": 0, "linear_coefficient_of_the_conduction_edge's_spin_splitting_in_r²SCAN_in_eV_Å": 0, "share_of_Rashba's_pattern_in_the_conduction_edge's_spins_in_r²SCAN_in_%": 0, "share_of_the_conduction_edge's_spins_on_one_axis_in_r²SCAN_in_%": null, "overall_share_of_the_conduction_edge's_spins_on_one_axis_in_r²SCAN_in_%": null, "valley_splitting_of_the_valence_edge_in_r²SCAN_in_meV": 0}, "structure": {"origin_choice": 2, "cell": {"a": 7.73}, "sites": [["Si", "8a", 0.125, 0.125, 0.125], ["Si", "16d", 0.5, 0.5, 0.5], ["N", "32e", 0.2574, 0.2574, 0.2574]], "relaxed_in": "r²SCAN", "starting_structure": "a calculated one from the Open Quantum Materials Database"}, "notes_on_the_results": {"notes": ["Band gap with the coupling: 4.02 eV, indirect, from a point near k = (0.29, 0.29, 0) to Γ, against 4.03 eV without it. At the conduction edge's k-point the direct gap is only 16 meV wider. Here k is in the reciprocal axes of the conventional cell.", "Without the coupling, the conduction edge at Γ is a threefold level. With it, the edge there is twofold, counting spins, and a fourfold level lies 9.8 meV higher, which is the split-off energy.", "Without the coupling, the valence edge isn't a threefold level that lies clear of the other bands, so it gets no split-off energy."]}, "run_times": {"this_calculation": ["r²SCAN+SOC single point with band energies (14 atoms, 5×5×5 k-mesh, with a search for the band edges over many further k-points): 6 s on 16 vCPUs (AMD EPYC)."]}}